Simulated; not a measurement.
{"formula": "AgCu2InF8", "space_group": "I-4", "property": "magnetic ordering temperature, exchange couplings and magnons", "method": {"name": "r²SCAN+U (U = 3 eV on Cu) fit to collinear orders' energies, with a classical Monte Carlo", "program": "The DFT code and UppASD 6.0.2", "known_error": "Our tests had too few crystals with such spins to give its error."}, "notes": ["These values belong to the calculated collinear order, which may well not be the real one, and another order would have others.", "The couplings are from the energies of collinear orders, with the relaxed crystal held. 13 runs were made, in cells of up to 24 atoms. The k-meshes have 60 to 128 points.", "The Curie–Weiss temperature is much rougher than an ordering temperature, and can have the wrong sign where couplings compete.", "With the same couplings, quantum spins S would have mean-field and Curie–Weiss temperatures (S + 1)/S times as large as these classical ones.", "With a U the couplings and magnons may still be too strong. Classical spins order too low, which can hide that in the temperature.", "An element's sites are numbered as they come in the structure.", "The remaining notes are on the crystal's structure and ground state.", "In our tests on five chlorides and bromides, the gap in r²SCAN with a U was up to 1.5 eV too narrow. We have tested no fluoride, whose gap may be several eV too narrow.", "r²SCAN+U can choose the wrong magnetic order, or give one to a crystal that really has none.", "Where Cu is beyond divalent, the gap and the moments can be false: r²SCAN with a U gave both to LaCuO₃, whose films are paramagnetic metals (Wang et al., arXiv:2504.07369, 2025)."], "caution": "The crystal's structure or ground state is in some doubt; see the notes after the results.", "values": {"curie_temperature_K": null}, "structure": {"cell": {"a": 5.394, "c": 10.377}, "sites": [["Ag", "2a", 0, 0, 0], ["Cu", "2b", 0, 0, 0.5], ["Cu", "2c", 0, 0.5, 0.25], ["In", "2d", 0, 0.5, 0.75], ["F", "8g", 0.1301, 0.2974, 0.5725], ["F", "8g", 0.1958, 0.7701, 0.1928]], "relaxed_in": "r²SCAN+U (U = 3 eV on Cu)", "starting_structure": "a calculated one from the Alexandria database"}, "ground_state": {"method": "r²SCAN+U", "program": "dft", "energy_above_hull_meV_per_atom": 86, "magnetic_order": "ferromagnetic", "kind_of_order_is_decided_in_this_method": false}, "notes_on_the_results": {"notes": ["Without a U, this fit gave KCuF₃ five times its measured temperature, so with spins on Cu none of the figures below is given as a value.", "They are fitted to E = −Σ J e·e over pairs of unit vectors, so a positive J favours parallel spins. There are 6 couplings, out to 6.6 Å, which take in those of longer bonds. Of the couplings, 1 is too small to tell from none, and taken as none. The fit has no separate term for one bond within that reach, at 6.57 Å, so its coupling is either missing or taken in by others. The fit misses the energies by 0.01 meV per spin, where those energies span 0.33 meV per spin. The spins are Cu1 1.0 and Cu2 1.0 μB, by the orders' net moments. One of the orders lies 0.08 meV per spin below the calculated order.", "The chief couplings in meV, each with the first atom's number of such neighbours: Cu1–Cu2 +0.08 (4 at 3.74 Å), −0.09 (4 at 6.57 Å); Cu1–Cu1 +0.05 (4 at 5.39 Å), −0.01 (8 at 6.44 Å); Cu2–Cu2 +0.06 (4 at 5.39 Å).", "All of one atom's couplings add up to: Cu1 +0.13, Cu2 +0.22 meV.", "Cooled in UppASD, the model ends in a spiral with a period of about 8.8 Å, 0.12 meV per spin below this order. That gain is 57.1% of the cooled state's energy. In that state the Cu1–Cu2 pairs at 3.74 Å that are parallel in this order have a mean cosine of +0.31, and the Cu1–Cu2 pairs at 6.57 Å that are parallel in this order have a mean cosine of −0.93.", "In a classical Monte Carlo (UppASD) the cooled state orders at 0.84 K, against 1.6 K in mean field. That state isn't the collinear order that was calculated. The Curie–Weiss temperature is +0.68 K for these classical spins.", "The remaining notes are on the crystal's structure and ground state.", "The magnetic order is undecided, since the lowest states are too close to rank with confidence.", "The gap depends on the order: in r²SCAN+U and on the same k-points, another state, with opposed spins and no net moment, has a gap that is 0.06 eV wider."]}, "run_times": {"this_property": ["r²SCAN+U single point, 2 runs (12 atoms, 128 k-points, spin-polarised): 30 to 33 s each on 4 vCPUs (Intel Xeon).", "r²SCAN+U single point, 11 runs (24 atoms, spin-polarised): from 20 s (64 k-points) to 1.7 min (72 k-points) on 16 vCPUs, summing to 8.9 min.", "UppASD, classical Heisenberg Monte Carlo temperature scan with the model's ground state (2 spins and 16 couplings per cell, supercells of some thousands of spins): 29 s on 16 vCPUs (AMD EPYC).", "Together these used 2.6 vCPU-hours."]}}